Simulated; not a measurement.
{"material": "A free film of non-polar orthorhombic (Pbcn) HfO2 with (011) faces, 8 layers of cations thick, at its crystal's own lattice, bare", "series": ["A free film of HfO2, about 1.5 nm thick, at its crystal's own lattice, bare. What changes is the phase and its face.", "A free film of HfO2 with faces that come from the fluorite cube's {110}, 8 layers of cations thick, at its crystal's own lattice, bare. What changes is the phase and its face.", "A free film of a compound in the phase non-polar orthorhombic (Pbcn) with (011) faces, 8 layers of cations thick, at its crystal's own lattice, bare. What changes is the compound.", "A free film of non-polar orthorhombic (Pbcn) HfO2 with (011) faces, at its crystal's own lattice, bare. What changes is the thickness.", "A free film of non-polar orthorhombic (Pbcn) HfO2 with (011) faces, 8 layers of cations thick, at its crystal's own lattice, with both faces ended alike. What changes is the ending."], "method": "Plane-wave PAW DFT in VASP 6.6.1, with static nuclei and a 600 eV cutoff, on a neutral periodic film of Hf16O32 with 14 Å of vacuum and a dipole correction. It was cut from the crystal's r²SCAN+rVV10 structure (indexed on a cell of 4.899, 5.708 and 5.204 Å at 90.0°, 90.0° and 90.0°), with a face of 4.899 × 7.725 Å at 90.0°. Energies are on a 2×1 k-mesh that is shifted off Γ. Levels are on a 2×2 one with Γ, which can miss a band's edge, and so are HSE06's energies, as differences from r²SCAN+rVV10's. One-shot HSE06 is HSE06's energy and levels on r²SCAN+rVV10's orbitals, without self-consistency. There is no vibrational energy, substrate or electrode. The learned potential PET-MAD, with an electrostatic term of ours, relaxed 865 arrangements of a face on 3 cuts of the crystal, with the inside held, and then 27 whole films. It also relaxed 10 starts made from the forms that like films take at another thickness or strain, in a smaller cell or in a like compound. With steps from PET-MAD, r²SCAN+rVV10 relaxed 3 structures, and this is the lowest that keeps the phase. The others ended +0.00 and +0.30 eV from it. No larger cell was searched, and no other phase unless this film or a like one fell into it. Every atom was free, with no symmetry. The other functionals' values are single points on that structure and on its crystal's. By our own marks, a film keeps its phase if at most a twentieth of its middle layers' bonds break, as few are new, and as vectors they lie within 0.35 Å of the crystal's on average. A bond that moves by over 1.2 Å counts as broken.", "known_errors": ["r²SCAN+rVV10's bare surface energies, as means over Wulff shapes, against 17 measured on oxides, nearly all by calorimetry on powders: 28% off on average (our mark is 25%), and 7 are too large in size; the changes between them are 79% off (mark 50%), and 37 of 49 go the right way. This missed our marks. The measurements disagree too: monoclinic ZrO2 has 3.45 J/m² by its heat of solution (Radha et al., 2009), and 1.93 by that of adsorbing water (Drazin and Castro, 2015).", "r²SCAN+rVV10's shifts of the outer atoms, against 18 from diffraction on TiO2, Al2O3, MgO and ZnO: 64% off on average (our mark is 40%), and 12 are too large in size; 16 of 18 have the right sign. This missed our marks.", "The crystals' ionisation energies in HSE06, one-shot or self-consistent, against 9 from photoemission on oxides and GaN: 7% off on average (our mark is 10%), and 3 are too large in size; the changes between them are 71% off (mark 50%), and 24 of 27 go the right way. This missed our marks.", "A search with twice the effort, from another seed, found a lower form, by over 0.02 J/m², in 0 of 40 bare films that keep their phase. The largest gain was 0.00 J/m², or 0% of their mean surface energy.", "The records give the forms so found, but a film with no such start may have missed as much.", "In PBEsol, Quantum ESPRESSO's energies for each area differ from VASP's by 1.1% on average, in 82 of our bare films.", "On average over the 348 of our bare HfO2 films that had both, one-shot HSE06 differs from self-consistent HSE06 by 0.3% in the energy for each area, +0.05 eV (+0.6%) in the ionisation energy and +0.13 eV (+2.5%) in the gap.", "Another code, our DFT code, with its own PAW files, puts the polar, antipolar and tetragonal crystals' r²SCAN+rVV10 energies over the monoclinic's within 2.1 meV per cation of VASP's, and within 3.5%."], "thickness_at_the_crystal's_density_nm": 1.54, "r²SCAN+rVV10_phase": "Of the 66 bonds that its middle has as cut, it has broken 0, and it has made 2 new. As vectors they lie 0.12 Å from the crystal's. The coordination there is 5.9. So it keeps its phase.", "energies": {"about": "The film's energy over that of its crystal, for the area of its two faces, so it's their mean.", "surface_energy_J_per_m2": {"r²SCAN+rVV10": 2.073, "r²SCAN": 1.857, "PBEsol": 1.699, "LDA": 1.882, "one-shot HSE06": 1.712, "HSE06": 1.708, "spread_as_percent_of_the_main_value": 18}, "the_compound's_usual_phase": "monoclinic (P2₁/c)", "the_film's_energy_over_that_phase's_crystal_meV_per_cation": {"r²SCAN+rVV10": 732.5, "r²SCAN": 641.1, "PBEsol": 634.9, "LDA": 740.5, "one-shot HSE06": 571.1, "HSE06": 569.8}, "its_own_crystal's_part_of_that_meV_per_cation": {"r²SCAN+rVV10": 120.4, "r²SCAN": 92.7, "PBEsol": 133.1, "LDA": 184.9, "one-shot HSE06": 65.4, "HSE06": 65.5}}, "r²SCAN+rVV10_stress": {"about": "The film's stress beyond its crystal's, as the mean of its two faces. It's positive where a face would shrink, and x is along the cell's first axis.", "surface_stress_N_per_m": {"xx": -2.68, "yy": -0.92, "xy": 0.0}}, "levels_eV": {"the_top's_vacuum_over_the_bottom's": {"r²SCAN+rVV10": 0.0, "r²SCAN": 0.0, "PBEsol": 0.0, "LDA": 0.0, "HSE06": -0.01}, "about_the_edges": "Against the vacuum beside each face. The film's own edges are its last filled and first empty levels, wherever in the film they lie. The crystal's edges are those of the bulk, placed by the mean potential at the middle layers' cations, so they leave out surface states and confinement.", "the_film's_own_edges": {"r²SCAN+rVV10": {"top": {"ionisation_energy": 7.46, "electron_affinity": 2.69}, "bottom": {"ionisation_energy": 7.47, "electron_affinity": 2.7}, "gap": 4.77}, "one-shot HSE06": {"top": {"ionisation_energy": 8.23, "electron_affinity": 2.29}, "bottom": {"ionisation_energy": 8.24, "electron_affinity": 2.3}, "gap": 5.94}, "HSE06": {"top": {"ionisation_energy": 8.2, "electron_affinity": 2.4}, "bottom": {"ionisation_energy": 8.21, "electron_affinity": 2.41}, "gap": 5.8}}, "the_crystal's_edges": {"r²SCAN+rVV10": {"top": {"ionisation_energy": 8.02, "electron_affinity": 2.64}, "bottom": {"ionisation_energy": 8.03, "electron_affinity": 2.64}, "gap": 5.38}, "one-shot HSE06": {"top": {"ionisation_energy": 8.76, "electron_affinity": 2.16}, "bottom": {"ionisation_energy": 8.77, "electron_affinity": 2.17}, "gap": 6.6}, "HSE06": {"top": {"ionisation_energy": 8.77, "electron_affinity": 2.28}, "bottom": {"ionisation_energy": 8.78, "electron_affinity": 2.29}, "gap": 6.49}}}, "r²SCAN+rVV10_structure": {"about": "Coordinations are Hoppe's effective ones, with their weighted bond lengths. An anion's charge is Bader's, with its hydrogens'. A face's anions are those down to 1.2 Å under its outer layer of cations. As cut, each layer has cations at more than one height, and the spacings are between the layers' mean heights, not between single planes.", "space_group_within_0.05_A": "P2_1", "its_cut_leaves_two_like_faces": true, "the_crystal": {"coordination": 5.9, "bond_A": 2.081, "bader_charge_e": 2.67, "anions": ["8 O on 3 cations at 2.09 Å, -1.33 e"]}, "layers_of_cations_from_the_top": {"coordination": [4.5, 5.6, 5.9, 5.8, 5.8, 5.9, 5.6, 4.5], "bond_A": [2.01, 2.058, 2.088, 2.076, 2.076, 2.087, 2.058, 2.01], "bader_charge_e": [2.56, 2.63, 2.66, 2.66, 2.66, 2.66, 2.63, 2.56]}, "spacings_between_them_A": [1.543, 1.966, 1.988, 1.844, 1.988, 1.967, 1.542], "their_changes_from_the_crystal's_percent": [-19.8, 2.2, 3.4, -4.1, 3.4, 2.3, -19.8], "each_face's_anions_and_any_foreign_ones_inside": {"top": ["3 O on 2 cations at 1.97 Å, -1.25 e", "2 O on 3 cations at 2.06 Å, -1.31 e"], "bottom": ["3 O on 2 cations at 1.97 Å, -1.25 e", "2 O on 3 cations at 2.06 Å, -1.31 e"]}, "cell_A": [[4.899, 0.0, 0.0], [0.0, 7.725, 0.0], [0.0, 0.0, 28.9]], "fractional_positions": {"O": "0.6226 0.8582 0.7583; 0.2338 0.4646 0.7393; 0.7694 0.2541 0.7301; 0.2092 0.8670 0.7071; 0.7815 0.6121 0.6856; 0.2757 0.1878 0.6703; 0.7035 0.9869 0.6627; 0.2678 0.5867 0.6496; 0.7370 0.3413 0.6252; 0.2288 0.9194 0.6014; 0.7808 0.7276 0.5924; 0.2747 0.3063 0.5758; 0.7723 0.0724 0.5565; 0.2811 0.6410 0.5383; 0.7261 0.4574 0.5296; 0.2314 0.0335 0.5094; 0.7313 0.7976 0.4906; 0.2259 0.3738 0.4704; 0.7809 0.1900 0.4618; 0.2717 0.7587 0.4436; 0.7741 0.5246 0.4243; 0.2804 0.1037 0.4077; 0.7281 0.9116 0.3986; 0.2361 0.4896 0.3748; 0.7667 0.2444 0.3505; 0.2026 0.8441 0.3374; 0.7746 0.6433 0.3298; 0.2806 0.2190 0.3143; 0.7087 0.9642 0.2930; 0.2686 0.5771 0.2699; 0.7329 0.3664 0.2606; 0.1215 0.9727 0.2417", "Hf": "0.4515 0.6640 0.7228; 0.5163 0.0629 0.7215; 0.0043 0.3764 0.6863; 0.9962 0.8039 0.6512; 0.4995 0.1207 0.6091; 0.5113 0.5288 0.5924; 0.0126 0.8394 0.5404; 0.9994 0.2638 0.5235; 0.4989 0.5673 0.4767; 0.5126 0.9917 0.4596; 0.0103 0.3022 0.4076; 0.9990 0.7103 0.3910; 0.4950 0.0272 0.3489; 0.5035 0.4547 0.3137; 0.0152 0.7682 0.2786; 0.9507 0.1671 0.2772"}}, "run_times": ["a crystal's r²SCAN+rVV10 relaxation in VASP, with steps from PET-MAD, 3 runs (12 to 24 atoms): 415 to 482 s each on 16 vCPUs (AMD EPYC).", "a search of the faces with the learned potential PET-MAD, 3 runs (48 atoms): 201 to 383 s each on 16 vCPUs (AMD EPYC).", "a film's r²SCAN+rVV10 relaxation in VASP, with steps from PET-MAD, 3 runs (48 atoms): 292 to 500 s each on 16 vCPUs (AMD EPYC, Intel Xeon).", "relaxations with the learned potential PET-MAD, 4 runs (48 atoms): 28 to 35 s each on 8 vCPUs (AMD EPYC, Intel Xeon).", "a film's single points in VASP, in r²SCAN+rVV10, r²SCAN, PBEsol and the LDA, with Bader's charges by critic2 (48 atoms): 553 s on 16 vCPUs (AMD EPYC).", "a film's one-shot HSE06 single point in VASP, after one in r²SCAN+rVV10 (48 atoms): 596 s on 16 vCPUs (AMD EPYC).", "a film's HSE06 single point in VASP, after one in r²SCAN+rVV10 (48 atoms): 6,754 s on 32 vCPUs (Intel Xeon).", "a crystal's single points in VASP, in r²SCAN+rVV10, r²SCAN, PBEsol and the LDA, with Bader's charges by critic2 (12 atoms): 131 s on 8 vCPUs (Intel Xeon).", "a crystal's one-shot HSE06 single point in VASP, after one in r²SCAN+rVV10, 3 runs (12 atoms): 89 to 192 s each on 8 vCPUs (AMD EPYC, Intel Xeon).", "a crystal's HSE06 single point in VASP, after one in r²SCAN+rVV10 (12 atoms): 507 s on 16 vCPUs (Intel Xeon).", "a crystal's single points in VASP, in r²SCAN+rVV10, r²SCAN, PBEsol and the LDA, with Bader's charges by critic2, 2 runs (12 atoms): 176 to 228 s each on 16 vCPUs (AMD EPYC).", "a crystal's HSE06 single point in VASP, after one in r²SCAN+rVV10, 2 runs (12 atoms): 583 to 905 s each on 32 vCPUs (AMD EPYC).", "a crystal's r²SCAN+rVV10 relaxation in VASP, with steps from PET-MAD, 6 runs (12 atoms): 264 to 519 s each on 8 vCPUs (AMD EPYC)."]}